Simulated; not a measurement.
{"formula": "PbTeO3", "space_group": "P4_1", "property": "electronic permittivity and Born charges", "method": {"name": "HSE06 perturbation theory, with the ions held, on the structure from r²SCAN", "program": "dft", "known_error": "In our tests of HSE06 on 19 crystals without moments, the electronic permittivity was typically 2% from the measured one, and at worst 35% too low."}, "notes": ["The indices and the reflectance, at normal incidence, hold well below the gap and above the vibrations, and the polarisability is by Clausius and Mossotti's relation. A single permittivity is a mean over directions, and the single index and the reflectance follow from the mean electronic permittivity. The principal indices are listed lowest first, and the birefringence is their spread.", "Tensors have x along a and y in the plane of a and b, and a Born tensor is that of the atom at its site's listed position, with a row for each direction of the field. An element's sites are numbered in the structure's order.", "The structure's stability wasn't tested in HSE06.", "The values leave out spin–orbit coupling.", "The remaining notes are on the crystal's structure and ground state.", "The gap in r²SCAN is typically 20 to 30% too narrow, by our tests.", "With spin–orbit coupling a gap in r²SCAN is usually too narrow, so it needn't be nearer the real one than the gap without."], "caution": "Some of these results are doubtful; see the notes after them.", "structure": {"cell": {"a": 5.363, "c": 11.998}, "sites": [["Pb", "4a", 0.2442, 0.2441, 0], ["Te", "4a", 0.2497, 0.2562, 0.4913], ["O", "4a", 0.018, 0.6143, 0.3387], ["O", "4a", 0.0634, 0.8801, 0.9521], ["O", "4a", 0.1215, 0.4773, 0.5976]], "relaxed_in": "r²SCAN", "starting_structure": "a calculated one from the Materials Project"}, "values": {"electronic_permittivity": 4.67, "refractive_index": 2.16, "principal_refractive_indices": [2.134, 2.174, 2.174], "birefringence": 0.04, "reflectance_below_the_gap": 0.135, "electronic_polarisability_Å3_per_formula_unit": 11.3, "electronic_permittivity_tensor": [[4.73, 0, 0], [0, 4.73, 0], [0, 0, 4.55]], "born_charges_e": [{"site": "Pb", "mean": 3.45, "tensor": [[3.61, -0.4, 0.13], [-0.44, 3.16, 0.03], [-0.17, -0.21, 3.58]]}, {"site": "Te", "mean": 3.48, "tensor": [[3.31, -0.82, 0.49], [-0.73, 3.87, 0.49], [0.6, 0.37, 3.26]]}, {"site": "O1", "mean": -2.28, "tensor": [[-2.33, -0.52, 0.99], [-0.85, -2.1, 0.51], [0.65, 0.16, -2.42]]}, {"site": "O2", "mean": -2.31, "tensor": [[-2.66, -1.2, 0.14], [-1.23, -2.42, -0.2], [0.93, 0.14, -1.85]]}, {"site": "O3", "mean": -2.33, "tensor": [[-1.9, 0.38, 0.24], [0.69, -2.53, -1.33], [0.32, -0.71, -2.57]]}]}, "measured": ["Measured on PbTeO3 (plumbotellurite, α, orthorhombic): refractive index 2.23 (at 589 nm)."], "ground_state": {"method": "r²SCAN", "program": "dft", "energy_above_hull_meV_per_atom": 0, "magnetic_order": "none"}, "notes_on_the_results": {"notes": ["Those differ slightly, which adds to the error of any difference between the runs, and can by itself fail a check.", "The field's k-mesh was a little too coarse. So HSE06's response is corrected by two thirds of the change that r²SCAN shows from that mesh to a converged one, since HSE06's electronic permittivity changed by about that share in our tests. Uncorrected, the mean electronic permittivity is 4.54."]}, "run_times": {"this_property": ["HSE06 single point (20 atoms, 8 k-points): 17 s on 16 vCPUs (AMD EPYC).", "HSE06 DFPT permittivity and Born charges with their ground state (20 atoms, 8 k-points): 6.8 min on 16 vCPUs (AMD EPYC).", "r²SCAN DFPT permittivity and Born charges with their ground state (20 atoms, 8 k-points): 2.2 min on 4 vCPUs (AMD EPYC).", "r²SCAN DFPT permittivity and Born charges with their ground state (20 atoms, 36 k-points, further k-points of its own for the field's response): 1.7 min on 4 vCPUs (Intel Xeon Platinum 8259CL).", "Together these used 2.1 vCPU-hours."]}}